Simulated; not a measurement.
{"formula": "Th6RuTe2", "space_group": "P-62m", "property": "electric field gradients and quadrupole couplings", "method": {"name": "r²SCAN+rVV10", "program": "dft", "known_error": "In our tests on 74 crystals, 83 quadrupole couplings of various elements lay typically 10% from the measured ones, and within 25% four times in five, though small ones can be far off."}, "notes": ["The gradients are for atoms at rest. Vzz is the tensor's principal value of largest size. A coupling is the size of eQVzz/h, for the isotope's tabulated quadrupole moment Q (Stone, IAEA, INDC(NDS)-0833, 2021). A site's number counts its element's sites in the structure's order.", "Spin–orbit coupling is left out, which can move the gradients at and beside Th and Te. In our tests it moved some heavy elements' by next to nothing, and Bi's in Bi₂Se₃ by over half.", "We haven't compared a gradient at Th1 and Th2 with measurement, so the known error doesn't cover it."], "caution": "Some of these results are doubtful; see the notes after them.", "structure": {"cell": {"a": 8.743, "c": 3.871}, "sites": [["Th", "3f", 0.4174, 0, 0], ["Th", "3g", 0.7576, 0, 0.5], ["Ru", "1a", 0, 0, 0], ["Te", "2d", "1/3", "2/3", 0.5]], "relaxed_in": "r²SCAN+rVV10", "starting_structure": "a calculated one from the Alexandria database"}, "values": {"sites": {"Th1": {"Vzz_1e21_V_per_m2": 15.7, "asymmetry": 0.55, "isotope": "229Th", "quadrupole_coupling_size_MHz": 1179, "highest_NQR_line_MHz": 336}, "Th2": {"Vzz_1e21_V_per_m2": -11.5, "asymmetry": 0.3, "isotope": "229Th", "quadrupole_coupling_size_MHz": 868, "highest_NQR_line_MHz": 256}, "Ru": {"Vzz_1e21_V_per_m2": 9.04, "asymmetry": 0.0, "Vzz_axis": "along c", "isotope": "101Ru", "quadrupole_coupling_size_MHz": 101, "highest_NQR_line_MHz": 30.2}, "Te": {"Vzz_1e21_V_per_m2": -7.39, "asymmetry": 0.0}}}, "ground_state": {"method": "r²SCAN+rVV10", "program": "dft", "energy_above_hull_meV_per_atom": 12, "magnetic_order": "none"}, "notes_on_the_results": {"notes": ["By Löwdin's projections, Ru's d orbitals hold 7.37 electrons, and dxy + dx²−y² − (dxz + dyz)/2 − dz² is −0.01, with z along the axis of Vzz. These counts move charge from anions to cations, so they compare only between sites with like neighbours, and to about 0.03 electron. A positive imbalance makes Vzz more positive, but uneven p orbitals, which aren't counted, often outweigh it.", "At Th1, Th2 and Te, a coarser mesh of k-points may change the gradient by up to a quarter, or by 0.04 × 10²¹ V/m² where it is small."]}, "run_times": {"this_property": ["r²SCAN+rVV10 single point with electric field gradients, 2 runs (9 atoms): 12 s (1,088 k-points) and 17 s (2,100 k-points) on 16 vCPUs (AMD EPYC).", "r²SCAN+rVV10 single point (9 atoms, 468 k-points): 31 s on 4 vCPUs (AMD EPYC).", "Together these used 9.8 vCPU-minutes."]}}